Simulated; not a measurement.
{"formula": "BaIr2F12", "space_group": "P-1", "property": "Bader charges", "method": {"name": "r²SCAN+rVV10, with Bader's analysis of the density", "program": "our DFT code", "known_error": "In our tests on over 100 crystals, our DFT code's and VASP's mean charges of an element differed by 0.01 e in the median, and by about 0.3 e at most, in perchlorates, where our DFT code's match a calculation with all the electrons."}, "notes": ["Sites are numbered by element in the order of the structure's list, and are given only where an element's atoms differ by 0.05 e or more.", "A Bader charge is not an oxidation state: in a salt it's usually smaller, and in an alloy it also counts how the atoms share the space.", "Our own script averages the atoms' charges, and gives any maximum of the density on a bond between two like atoms of a non-metal or metalloid to those atoms.", "The values leave out spin–orbit coupling.", "The remaining notes are on the crystal's structure and ground state.", "The ground state's two gaps alone don't show whether spin–orbit coupling has inverted the bands.", "Without a U, the gap in r²SCAN+rVV10 of a compound with moments on an open d shell can be several times too narrow.", "With spin–orbit coupling a gap in r²SCAN+rVV10 is usually too narrow, unless the bands are inverted, so it needn't be nearer the real one than the gap without.", "The magnetic orders were compared without spin–orbit coupling, which is strong on Ir, and can change which is lowest.", "r²SCAN+rVV10 can choose the wrong magnetic order, or give one to a crystal that really has none."], "caution": "The crystal's structure or ground state is in some doubt; see the notes after the results.", "structure": {"cell": {"a": 4.872, "b": 4.965, "c": 8.716, "alpha": 92.6, "beta": 102.25, "gamma": 97.04}, "sites": [["Ba", "1a", 0, 0, 0], ["Ir", "2i", 0.3129, 0.3954, 0.725], ["F", "2i", 0.0449, 0.8254, 0.3037], ["F", "2i", 0.1544, 0.6806, 0.623], ["F", "2i", 0.2247, 0.5363, 0.9135], ["F", "2i", 0.3315, 0.3725, 0.2247], ["F", "2i", 0.398, 0.239, 0.5513], ["F", "2i", 0.4619, 0.1108, 0.8519]], "relaxed_in": "r²SCAN+rVV10", "starting_structure": "a calculated one from the Open Quantum Materials Database"}, "values": {"mean_charges_e": {"Ba": 1.79, "Ir": 2.5, "F": -0.57}, "charges_of_unlike_sites_e": {"F1": -0.57, "F2": -0.5, "F3": -0.63, "F4": -0.6, "F5": -0.44, "F6": -0.65}, "mean_basin_volumes_Å3": {"Ba": 22.6, "Ir": 10.7, "F": 13.3}}, "ground_state": {"method": "r²SCAN+rVV10", "program": "our DFT code", "energy_above_hull_meV_per_atom": 0, "magnetic_order": "antiferromagnetic", "kind_of_order_is_decided_in_this_method": false}, "notes_on_the_results": {"notes": ["The remaining notes are on the crystal's structure and ground state.", "The crystal's relaxation began in space group P1 with 15 atoms in the primitive cell, and ended within 0.03 Å of the higher symmetry of space group P-1.", "The magnetic order is undecided, since the lowest states are too close to rank with confidence.", "The gap depends on the order: in r²SCAN+rVV10 and on the same k-points, another state, with a net moment of 4.0 μB per formula unit, has a gap that is 0.09 eV narrower.", "By the formula's charges, its Ir has four 5d electrons, and in an octahedron spin–orbit coupling usually leaves such an ion with no moment (J = 0). So the real crystal may well have no moments on Ir, and no order of them. In our tests K₂OsBr₆ and Ba₂YIrO₆ kept their moments even with the coupling, though both are really non-magnetic (Warzanowski et al., doi:10.1103/PhysRevB.108.125120, 2023; and Hammerath et al., arXiv:1707.06027, 2017)."]}, "run_times": {"this_property": ["Our DFT code, r²SCAN+rVV10 single point with Bader charges (15 atoms, 192 k-points, spin-polarised): 1.9 min on 16 vCPUs (AMD EPYC)."]}}